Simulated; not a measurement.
{"material": "amorphous SiO₂/largely crystalline HfO₂ with an oxide layer of 75% Ta and 25% Ga", "family": "dipole layers between amorphous silica and largely crystalline hafnia", "design": {"dopant": "Ga", "codopant": "Ta", "share": 75}, "added_cations_1e14_per_cm2": {"Ga": 1.81, "Ta": 5.44}, "method": "Learned potentials made this structure. NEP89 quenched the two films, and PET-MAD relaxed them, and then, with every mass set to 25 u, melted the middle of the stack at 5000 K, held it at 3200 K for 4.5 ps, cooled it to 1400 K in 9 ps and then to 100 K, and relaxed it. r²SCAN at 500 eV (PAW, Γ point, dipole correction) then relaxed it for up to 12 steps, towards 0.12 eV/Å. Atoms tagged 0 stayed where the potentials put them, and those tagged 2 moved as one body. The undoped stacks' and crystalline oxides' values were calculated beforehand in the DFT code, with the same PAW files. A threshold shift is the vacuum step of a blank, which is the same stack with a layer of HfO₂, less this stack's.", "check_against_measurements": "This method missed its check: for six elements, differences between mean shifts were 0.32 V off, where 0.25 was allowed and predicting no change gives 0.44. That supports a large change's direction, and not its size. The other quantities are unchecked. No measured shift was compared for Ga.", "limits": "There is no silicon channel, gate metal or fixed charge, and the layer was put at the interface by hand. The potentials have no explicit long-range electrostatics. PET-MAD's energies favour large dipoles more than r²SCAN's do, so it probably exaggerates differences between layers. The slab's free faces can set its gap. The melt's height is fixed by an assumed volume for each oxide, which the added thickness mostly repeats.", "note": "This is one small glass. Its step scatters from glass to glass by 0.6 to 1.2 V, depending on the layer, so only the mean of many is a prediction. A state's shares are as the DFT code divides it among the atoms, and another division would give other shares.", "zero_of_the_shifts": "The blank only adds HfO₂ to HfO₂, which should shift nothing, yet its vacuum step lies 0.26 ± 0.05 V from that of the stack with no layer, for an unknown cause. So the zero of these shifts is unsure by about that much, and those from the blank were mostly more negative than the measured ones. This layer's mean shift is negative from the blank and positive from the stack with no layer, so the calculation doesn't show which way it moves a threshold.", "threshold_shift_of_all_cells_V": {"mean": -0.124, "standard_error": 0.075, "cells": 127, "mean_from_the_stack_with_no_layer": 0.145}, "r2SCAN": {"vacuum_step_hafnia_less_silica_eV": -1.841, "slab_gap_eV": 3.797, "highest_filled_state_shares": {"O": 0.95, "Si": 0.03, "Hf": 0.01, "Ta": 0.01, "Ga": 0.0}, "lowest_empty_state_shares": {"O": 0.34, "Si": 0.0, "Hf": 0.07, "Ta": 0.58, "Ga": 0.0}, "threshold_shift_V": 0.873, "largest_force_left_eV_per_angstrom": 0.322, "dopants": {"Ga": {"effective_coordination_number": 3.95, "oxygen_bond_angstrom": 1.884, "share_of_its_oxygens_on_Si": 0.38, "share_of_its_oxygens_on_Hf": 0.5}, "Ta": {"effective_coordination_number": 4.73, "oxygen_bond_angstrom": 1.915, "share_of_its_oxygens_on_Si": 0.19, "share_of_its_oxygens_on_Hf": 0.63}}, "Si_O_Si_bridges": 43, "oxygens_on_one_Si": 10, "O_O_bonds": 0}, "structure_from_the_learned_potentials": {"cell_angstrom": [10.5, 10.5, 30.0], "elements": "O O O Si O O Si O O Si Si Si O O Si Si O Si O Si O Si Si Si O O Si O Si O O O Si Si O O Si O O Si O O Si O O O O O O O O O O Si O Si Si O O Si O O O O O O O O Si O O O O Hf Hf O O O O O O O O Hf Hf O O Hf O O O Hf O O O O Hf Hf O O O O Hf O Hf O O O Hf O Hf Hf O O O O O Hf Hf Hf O O O Hf Hf O O Hf O Hf O O O Hf O Hf O O O O Hf O Hf O O Ta Ga O O O Ga O O Ta O Ta O O Ta O O O O Ta O O O O Ta O", "tags": "01101111001111000100001000001101110101111011110100001100111001111000101021211221222121121211111111222211122221221211122112212211122222112112221111111111111111111111111111", "positions_angstrom": [[9.99, 1.163, 5.601], [7.347, 0.95, 13.751], [4.977, 10.339, 12.927], [6.334, 0.602, 7.391], [10.179, 8.169, 9.528], [0.372, 5.34, 9.823], [9.996, 4.265, 10.698], [0.642, 9.045, 11.597], [8.33, 4.993, 8.094], [7.31, 4.896, 9.358], [10.456, 1.662, 9.483], [4.577, 8.315, 10.234], [8.618, 9.85, 10.877], [0.286, 2.86, 10.527], [10.016, 8.405, 7.982], [2.273, 7.023, 7.211], [2.165, 5.665, 6.313], [2.505, 7.162, 14.341], [5.89, 4.426, 8.677], [10.462, 2.546, 6.39], [2.137, 4.033, 8.382], [7.879, 7.685, 6.168], [5.944, 3.832, 13.173], [8.198, 4.75, 6.477], [9.816, 9.944, 7.481], [5.176, 10.099, 6.839], [4.969, 8.501, 7.061], [7.59, 0.715, 6.372], [8.223, 2.288, 14.088], [6.93, 6.193, 10.276], [8.616, 7.689, 7.605], [7.558, 3.44, 13.083], [3.809, 5.655, 11.849], [9.687, 8.659, 10.973], [2.608, 6.528, 8.736], [8.401, 4.154, 10.369], [9.007, 10.452, 6.156], [5.894, 4.667, 14.583], [5.148, 4.742, 12.08], [7.72, 0.464, 10.148], [2.286, 0.506, 12.051], [3.49, 7.952, 6.616], [7.078, 7.292, 11.488], [8.719, 7.535, 11.66], [8.861, 1.485, 9.682], [5.249, 2.38, 13.063], [8.546, 9.016, 5.404], [4.342, 0.802, 15.346], [6.987, 0.029, 8.756], [0.841, 7.789, 7.26], [8.214, 6.169, 5.634], [1.482, 3.083, 6.03], [6.079, 8.516, 10.985], [6.056, 0.983, 12.72], [6.249, 7.796, 6.323], [5.566, 3.624, 7.278], [1.972, 5.207, 9.495], [6.722, 6.868, 13.056], [0.975, 0.402, 9.757], [2.477, 4.132, 6.798], [10.492, 2.224, 7.973], [9.822, 2.003, 13.871], [6.641, 1.052, 11.189], [3.203, 9.267, 10.333], [4.166, 6.954, 10.987], [5.664, 2.043, 7.591], [4.088, 3.887, 6.65], [4.992, 8.235, 8.65], [1.816, 10.025, 10.903], [6.736, 4.058, 6.23], [2.744, 4.881, 10.884], [9.41, 3.754, 6.047], [3.514, 0.427, 22.582], [9.289, 0.324, 20.398], [2.102, 5.683, 23.067], [1.134, 1.991, 16.975], [7.687, 0.409, 19.193], [8.723, 2.185, 24.547], [8.725, 9.181, 24.548], [2.276, 5.658, 20.939], [0.987, 0.434, 22.782], [6.238, 3.935, 22.782], [0.665, 9.184, 24.594], [6.258, 5.602, 19.043], [10.019, 0.433, 24.174], [0.645, 4.078, 15.125], [6.323, 9.606, 17.082], [2.103, 9.183, 23.067], [2.432, 4.092, 18.946], [8.724, 5.685, 24.549], [6.03, 2.08, 17.277], [8.998, 3.905, 20.386], [10.131, 2.195, 20.665], [8.652, 5.472, 14.64], [7.594, 5.672, 20.659], [10.419, 6.348, 17.792], [3.602, 7.493, 20.41], [6.351, 2.125, 19.419], [8.766, 7.428, 22.59], [3.473, 9.181, 24.54], [8.767, 0.429, 22.591], [0.664, 2.184, 24.595], [3.169, 0.126, 13.768], [4.906, 9.071, 20.528], [1.502, 10.425, 17.274], [6.239, 0.436, 22.782], [3.513, 3.931, 22.584], [0.985, 3.933, 22.779], [4.766, 7.433, 24.169], [10.156, 9.011, 20.449], [7.354, 9.185, 23.075], [2.101, 2.185, 23.067], [7.568, 9.011, 20.939], [5.912, 2.184, 24.595], [4.813, 5.797, 20.559], [4.833, 2.142, 20.767], [0.117, 0.538, 18.833], [4.766, 0.433, 24.167], [10.019, 3.933, 24.173], [1.116, 2.286, 19.18], [2.322, 2.219, 20.907], [0.988, 7.433, 22.781], [6.24, 7.435, 22.784], [3.786, 3.941, 20.5], [4.766, 3.933, 24.168], [5.913, 5.683, 24.596], [10.215, 5.832, 20.506], [6.43, 9.216, 19.204], [5.157, 7.384, 18.516], [7.353, 2.185, 23.074], [3.471, 2.182, 24.537], [3.473, 5.685, 24.539], [0.666, 5.682, 24.594], [10.018, 7.433, 24.173], [2.353, 7.064, 18.829], [9.011, 7.493, 20.595], [3.515, 7.429, 22.582], [7.727, 3.687, 18.744], [5.237, 3.906, 19.028], [8.764, 3.932, 22.591], [7.354, 5.684, 23.076], [5.913, 9.186, 24.595], [3.625, 0.366, 20.47], [8.033, 7.735, 18.704], [2.819, 6.871, 15.906], [6.782, 6.371, 14.921], [7.151, 3.571, 16.83], [2.385, 2.197, 14.054], [8.184, 2.762, 15.636], [8.218, 7.586, 15.765], [4.114, 7.719, 16.866], [5.461, 7.419, 15.607], [1.408, 0.171, 15.268], [9.304, 7.706, 17.226], [5.16, 0.404, 19.003], [0.896, 2.096, 15.016], [3.16, 6.07, 13.283], [2.859, 8.665, 13.924], [10.338, 5.299, 14.017], [2.448, 9.204, 20.936], [10.47, 3.975, 18.918], [3.491, 9.496, 17.179], [0.856, 6.861, 14.2], [1.198, 5.588, 19.221], [2.67, 0.889, 18.737], [10.461, 9.092, 17.067], [7.611, 2.37, 20.972], [10.209, 4.725, 12.255], [5.044, 0.4, 16.957], [6.778, 5.379, 16.969]]}, "structure_after_r2SCAN": {"cell_angstrom": [10.5, 10.5, 30.0], "elements": "O O O Si O O Si O O Si Si Si O O Si Si O Si O Si O Si Si Si O O Si O Si O O O Si Si O O Si O O Si O O Si O O O O O O O O O O Si O Si Si O O Si O O O O O O O O Si O O O O Hf Hf O O O O O O O O Hf Hf O O Hf O O O Hf O O O O Hf Hf O O O O Hf O Hf O O O Hf O Hf Hf O O O O O Hf Hf Hf O O O Hf Hf O O Hf O Hf O O O Hf O Hf O O O O Hf O Hf O O Ta Ga O O O Ga O O Ta O Ta O O Ta O O O O Ta O O O O Ta O", "tags": "01101111001111000100001000001101110101111011110100001100111001111000101021211221222121121211111111222211122221221211122112212211122222112112221111111111111111111111111111", "positions_angstrom": [[9.99, 1.163, 5.601], [7.325, 1.037, 13.669], [4.949, 10.394, 12.978], [6.334, 0.602, 7.391], [10.156, 8.192, 9.534], [0.333, 5.35, 9.755], [9.972, 4.3, 10.674], [0.629, 9.086, 11.584], [8.33, 4.993, 8.094], [7.31, 4.896, 9.358], [10.422, 1.69, 9.482], [4.548, 8.34, 10.209], [8.602, 9.902, 10.896], [0.254, 2.886, 10.536], [10.016, 8.405, 7.982], [2.273, 7.023, 7.211], [2.165, 5.665, 6.313], [2.372, 7.321, 14.255], [5.89, 4.426, 8.677], [10.462, 2.546, 6.39], [2.137, 4.033, 8.382], [7.879, 7.685, 6.168], [5.858, 3.897, 13.148], [8.198, 4.75, 6.477], [9.816, 9.944, 7.481], [5.176, 10.099, 6.839], [4.969, 8.501, 7.061], [7.59, 0.715, 6.372], [8.156, 2.408, 13.953], [6.919, 6.222, 10.227], [8.616, 7.689, 7.605], [7.464, 3.559, 12.969], [3.693, 5.728, 11.839], [9.665, 8.703, 10.971], [2.608, 6.528, 8.736], [8.376, 4.161, 10.373], [9.007, 10.452, 6.156], [5.87, 4.668, 14.627], [5.009, 4.826, 12.149], [7.696, 0.494, 10.139], [2.295, 0.581, 11.902], [3.49, 7.952, 6.616], [7.046, 7.332, 11.414], [8.68, 7.582, 11.646], [8.824, 1.53, 9.678], [5.201, 2.43, 13.02], [8.546, 9.016, 5.404], [3.987, 1.199, 15.276], [6.987, 0.029, 8.756], [0.841, 7.789, 7.26], [8.214, 6.169, 5.634], [1.482, 3.083, 6.03], [6.049, 8.567, 10.949], [6.016, 1.033, 12.681], [6.249, 7.796, 6.323], [5.566, 3.624, 7.278], [1.939, 5.216, 9.469], [6.624, 6.878, 12.941], [0.912, 0.406, 9.713], [2.477, 4.132, 6.798], [10.492, 2.224, 7.973], [9.734, 2.164, 13.651], [6.575, 1.076, 11.144], [3.168, 9.279, 10.273], [4.132, 6.994, 10.977], [5.664, 2.043, 7.591], [4.088, 3.887, 6.65], [4.992, 8.235, 8.65], [1.784, 10.042, 10.827], [6.736, 4.058, 6.23], [2.674, 4.911, 10.876], [9.41, 3.754, 6.047], [3.502, 0.788, 22.24], [9.29, 0.712, 20.094], [2.09, 6.044, 22.725], [1.074, 2.217, 16.701], [7.789, 0.773, 18.778], [8.71, 2.546, 24.204], [8.712, 9.542, 24.206], [2.243, 5.988, 20.589], [0.975, 0.795, 22.44], [6.226, 4.296, 22.44], [0.653, 9.545, 24.252], [6.287, 5.921, 18.805], [10.006, 0.794, 23.832], [0.587, 4.266, 14.961], [5.921, 10.033, 16.872], [2.091, 9.544, 22.725], [2.452, 4.437, 18.582], [8.711, 6.046, 24.207], [5.803, 2.48, 17.021], [9.02, 4.284, 20.047], [10.161, 2.567, 20.264], [8.578, 5.704, 14.629], [7.608, 6.056, 20.426], [10.462, 6.663, 17.387], [3.636, 7.842, 20.079], [6.398, 2.54, 19.119], [8.754, 7.789, 22.247], [3.461, 9.542, 24.198], [8.754, 0.79, 22.249], [0.652, 2.545, 24.253], [3.094, 0.272, 13.646], [4.925, 9.388, 20.204], [1.431, 10.652, 17.012], [6.227, 0.797, 22.439], [3.501, 4.292, 22.242], [0.973, 4.294, 22.437], [4.754, 7.794, 23.826], [10.163, 9.398, 20.256], [7.342, 9.546, 22.732], [2.089, 2.546, 22.724], [7.572, 9.391, 20.59], [5.9, 2.545, 24.253], [4.814, 6.133, 20.3], [4.874, 2.57, 20.5], [0.354, 0.776, 18.668], [4.754, 0.794, 23.825], [10.006, 4.294, 23.831], [1.16, 2.655, 18.782], [2.35, 2.503, 20.514], [0.976, 7.794, 22.439], [6.227, 7.796, 22.441], [3.786, 4.305, 20.166], [4.754, 4.294, 23.826], [5.901, 6.044, 24.254], [10.212, 6.228, 20.09], [6.43, 9.591, 18.842], [5.162, 7.69, 18.256], [7.341, 2.546, 22.731], [3.459, 2.543, 24.195], [3.461, 6.046, 24.196], [0.654, 6.043, 24.251], [10.006, 7.794, 23.831], [2.419, 7.385, 18.473], [9.018, 7.892, 20.264], [3.503, 7.79, 22.24], [7.69, 4.149, 18.543], [5.208, 4.282, 18.715], [8.751, 4.293, 22.249], [7.341, 6.045, 22.733], [5.9, 9.547, 24.253], [3.671, 0.74, 20.172], [8.1, 8.081, 18.329], [2.735, 6.989, 15.791], [6.687, 6.658, 14.835], [6.752, 3.89, 16.211], [2.256, 2.405, 13.707], [8.093, 2.916, 15.485], [8.015, 7.991, 15.413], [3.977, 7.961, 16.71], [5.285, 7.659, 15.383], [1.285, 0.378, 15.018], [9.266, 7.95, 16.8], [5.298, 0.801, 18.916], [0.825, 2.302, 14.735], [2.958, 6.193, 13.207], [2.763, 8.817, 13.849], [10.237, 5.515, 13.937], [2.474, 9.59, 20.573], [10.499, 4.312, 18.566], [3.282, 9.68, 17.002], [0.702, 7.114, 14.158], [1.211, 5.934, 18.844], [2.971, 1.309, 18.192], [10.292, 9.428, 16.796], [7.684, 2.66, 20.659], [10.152, 4.86, 12.199], [4.632, 0.862, 16.916], [6.735, 5.722, 16.724]]}, "run_times": ["melt and quench of 2 cells with the learned potential PET-MAD, 64 runs (170 atoms): 2,412 to 5,219 s each on 4 vCPUs (AMD EPYC, Intel Xeon).", "r²SCAN relaxation, 128 runs (170 atoms): 120 to 754 s each on 16 vCPUs (AMD EPYC, Intel Xeon).", "HSE06 single point, 4 runs (170 atoms): 473 to 785 s each on 16 vCPUs (AMD EPYC, Intel Xeon)."]}